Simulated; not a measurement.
{"formula": "Y6Sn2TeSe3", "space_group": "C2/m", "property": "band gap", "method": {"name": "HSE06, without phonons or spin–orbit coupling, but for the values that name the coupling", "program": "dft", "known_error": "In our tests HSE06 closed several narrow gaps, of up to 0.3 eV, and an optical one of 0.75 eV. A zero can also be false where the real crystal has a lower symmetry."}, "notes": ["The calculation keeps the crystal's symmetry, so it could miss a gap that needs orbitals or charges to order, or atoms to pair."], "values": {"band_gap_eV": 0.0, "band_gap_with_spin_orbit_eV": 0.0}, "structure": {"cell": {"a": 18.397, "b": 4.229, "c": 8.462, "beta": 102.87}, "sites": [["Y", "4i", 0.1654, 0, 0.5863], ["Y", "4i", 0.1715, 0, 0.0859], ["Y", "4i", 0.499, 0, 0.7336], ["Sn", "4i", 0.3335, 0, 0.6672], ["Te", "2a", 0, 0, 0], ["Se", "2c", 0, 0, 0.5], ["Se", "4i", 0.3359, 0, 0.1651]], "relaxed_in": "r²SCAN+rVV10", "starting_structure": "a calculated one from the Alexandria database"}, "ground_state": {"method": "r²SCAN+rVV10", "program": "dft", "energy_above_hull_meV_per_atom": 31, "band_gap_eV": 0.0, "band_gap_with_spin_orbit_eV": 0.0, "magnetic_order": "none"}, "notes_on_the_results": {"notes": ["When HSE06 is made self-consistent with spin–orbit coupling, there is still no gap."]}, "run_times": {"this_property": ["HSE06 single point with band energies (12 atoms, 64 k-points, bands at 12 k-points): 53 s on 16 vCPUs (AMD EPYC).", "r²SCAN+SOC single point with band energies (12 atoms, 96 k-points, with a search for the band edges over many further k-points): 1.7 min on 16 vCPUs (AMD EPYC).", "HSE06+SOC single point with band energies (12 atoms, 64 k-points, bands at 3 k-points): 3.4 min on 32 vCPUs (AMD EPYC).", "r²SCAN single point (12 atoms, 36 k-points): 10 s on 4 vCPUs (AMD EPYC).", "r²SCAN single point (12 atoms, 288 k-points): 13 s on 16 vCPUs (AMD EPYC).", "r²SCAN single point with band energies (12 atoms, 162 k-points, bands at 225 k-points): 20 s on 16 vCPUs (AMD EPYC).", "Together these used 2.7 vCPU-hours."]}}